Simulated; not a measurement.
{"formula": "TiPt8", "space_group": "I4/mmm", "property": "shifts of the vibrations at Γ with pressure", "method": {"name": "harmonic modes at Γ, from force constants by perturbation theory in r²SCAN, in cells with 2% less and more volume, with the shape and atoms relaxed", "program": "The DFT code, with our own scripts for the modes and their slopes", "known_error": "In our only test on a metal, Sb, the slope was nearly twice the measured one, while in 14 insulators without moments, half of 62 measured slopes, all under 10 cm⁻¹ per GPa, were met within 0.4."}, "notes": ["A Grüneisen parameter is −d ln ν/d ln V, and a slope is that times the frequency over the bulk modulus, both at zero pressure and 0 K.", "In our tests, two codes' Grüneisen parameters differed by up to 0.15 for lines above 170 cm⁻¹, and mostly by up to 0.4 for those from 90 to 150, and none under 90 was compared. For a line near 90 cm⁻¹ that pressure softens fast, they were −5.9 and −4.4.", "The k-points can move a metal's low modes far: in our tests a denser mesh raised one by half in one metal, and made a large imaginary one real in another.", "The values leave out spin–orbit coupling."], "caution": "Some of these results are doubtful; see the notes after them.", "values": {"highest_mode_slope_cm-1_per_GPa": 2.3, "highest_mode_gruneisen_parameter": 2.74, "least_gruneisen_parameter_of_modes_from_50_cm-1": 2.1, "modes": [{"frequency_cm-1": 97, "symmetry": "B2g", "allowed_in": "Raman", "gruneisen_parameter": 2.6, "slope_cm-1_per_GPa": 0.9, "kinetic_energy_and_motion": "Pt 100%"}, {"frequency_cm-1": 102, "symmetry": "Eg", "allowed_in": "Raman", "gruneisen_parameter": 2.8, "slope_cm-1_per_GPa": 1.1, "kinetic_energy_and_motion": "Pt 100%"}, {"frequency_cm-1": 110, "symmetry": "B1g", "allowed_in": "Raman", "gruneisen_parameter": 2.5, "slope_cm-1_per_GPa": 1.0, "kinetic_energy_and_motion": "Pt 100%"}, {"frequency_cm-1": 127, "symmetry": "A2g", "allowed_in": "neither Raman nor infrared", "gruneisen_parameter": 2.1, "slope_cm-1_per_GPa": 1.0, "kinetic_energy_and_motion": "Pt 100%"}, {"frequency_cm-1": 154, "symmetry": "A1g", "allowed_in": "Raman", "gruneisen_parameter": 2.9, "slope_cm-1_per_GPa": 1.7, "kinetic_energy_and_motion": "Pt 100%"}, {"frequency_cm-1": 155, "symmetry": "B2g", "allowed_in": "Raman", "gruneisen_parameter": 3.0, "slope_cm-1_per_GPa": 1.7, "kinetic_energy_and_motion": "Pt 100%"}, {"frequency_cm-1": 157, "symmetry": "Eg", "allowed_in": "Raman", "gruneisen_parameter": 2.8, "slope_cm-1_per_GPa": 1.6, "kinetic_energy_and_motion": "Pt 100%"}, {"frequency_cm-1": 172, "symmetry": "A1g", "allowed_in": "Raman", "gruneisen_parameter": 2.41, "slope_cm-1_per_GPa": 1.6, "kinetic_energy_and_motion": "Pt 100%"}, {"frequency_cm-1": 182, "symmetry": "B1g", "allowed_in": "Raman", "gruneisen_parameter": 2.26, "slope_cm-1_per_GPa": 1.6, "kinetic_energy_and_motion": "Pt 100%"}, {"frequency_cm-1": 218, "symmetry": "Eu", "allowed_in": "infrared", "gruneisen_parameter": 2.74, "slope_cm-1_per_GPa": 2.3, "kinetic_energy_and_motion": "Ti 86%"}], "other_modes_as_cm-1_and_gruneisen_parameter": [[92, 3.3], [107, 2.6], [112, 2.4], [135, 2.7], [140, 2.5], [156, 2.8], [169, 2.5], [197, 3.19]], "bulk_modulus_GPa": 264, "percent_change_of_axes_for_1_percent_of_volume": {"a": 0.34, "c": 0.33}}, "structure": {"cell": {"a": 8.346, "c": 3.915}, "sites": [["Ti", "2a", 0, 0, 0], ["Pt", "8h", 0.3382, 0.3382, 0], ["Pt", "8i", 0.3289, 0, 0]], "relaxed_in": "r²SCAN", "starting_structure": "a measured one from the Crystallography Open Database"}, "ground_state": {"method": "r²SCAN", "program": "dft", "energy_above_hull_meV_per_atom": 0, "magnetic_order": "none"}, "notes_on_the_results": {"notes": ["If it's really a metal, free electrons largely hide the infrared lines.", "A separate calculation of its harmonic spectrum, by frozen waves, found no imaginary mode at its own wavevectors."]}, "run_times": {"this_property": ["r²SCAN relaxation in a fixed cell, 7 runs (9 atoms, 648 k-points): from 8 s (1 step) to 21 s (3 steps) on 16 vCPUs (AMD EPYC), summing to 1.8 min.", "r²SCAN DFPT Γ-point phonons with their ground state, 3 runs (9 atoms, 648 k-points): 7.0 to 11 min each on 16 vCPUs, summing to 25 min.", "Together these used 7.2 vCPU-hours."]}}